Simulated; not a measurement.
{"formula": "Hf2Zr3In", "space_group": "Pmc2_1", "property": "optical response and colour of a metal", "method": {"name": "r²SCAN", "program": "dft", "known_error": "In our tests on 21 metals, its reflectance near 633 nm missed the measured one by 4 percentage points in the median, but by 19 to 28 in copper, TiN and AuAl₂, and in an earlier test by 38 in VN."}, "notes": ["The spectrum is that of independent particles, without local fields or spin–orbit coupling. The free electrons' damping isn't calculated, but taken as 0.1 eV. The transitions between bands are smeared by 0.1 eV, and their lifetimes, which would smooth peaks and dips, are left out.", "A reflectance is a flat surface's at normal incidence, and the colour is that of its mirror reflection in daylight. They and ε are means over polarisations. The film is free-standing and has that mean ε, and the sunlight is AM1.5G. The sphere is far smaller than the wavelength, and a value for a range is a mean over photon energy.", "The lowest plasmon is taken as the first energy at which ε₁ rises through zero with an ε₂ under 2, or under 5 if that zero is sharp. The strongest peak of energy loss can lie far higher. Over 8 eV ε₁ often grazes zero, so the plasmon can be many eV wide, and another zero could have counted. Its energy hasn't been tested against measurement."], "structure": {"cell": {"a": 5.175, "b": 9.407, "c": 5.605}, "sites": [["Hf", "2a", 0, 0.0857, 0], ["Hf", "2b", 0.5, 0.2545, 0.1498], ["Zr", "2a", 0, 0.2437, 0.5004], ["Zr", "2a", 0, 0.4291, 0.9432], ["Zr", "2b", 0.5, 0.0819, 0.6772], ["In", "2b", 0.5, 0.4158, 0.6338]], "relaxed_in": "r²SCAN", "starting_structure": "a calculated one from the Alexandria database"}, "values": {"unscreened_plasma_energy_of_free_electrons_eV": 2.17, "least_unscreened_plasma_energy_over_polarisations_eV": 1.92, "polarisation_of_plasmon_and_onset": "along c", "lowest_plasmon_eV": 15.76, "interband_onset_eV": null, "reflectance_percent": {"450 nm": 55, "550 nm": 58, "633 nm": 58, "650 nm": 59}, "permittivity_at_633_nm": {"ε1": -1.1, "ε2": 25}, "interband_ε2": {"0.5 eV": 59, "0.75 eV": 51, "1 eV": 48, "1.25 eV": 39, "1.5 eV": 35, "2 eV": 24, "3 eV": 15, "5 eV": 7.5}, "plasmonic_quality_−ε1/ε2_at_633_nm": 0.04, "colour_CIELAB": {"L*": 80, "a*": 0, "b*": 2, "C*": 2}, "sunlight_absorbed_by_an_opaque_piece_percent": 40, "daylight_through_a_10_nm_film_percent": 19, "width_of_hyperbolic_range_eV": 0.0, "absorption_of_a_small_sphere_in_water_um2_per_um3": {"400 to 700 nm": 14, "700 to 1350 nm": 3.8}, "mean_interband_ε2_from_800_to_2500_nm": 46}, "ground_state": {"method": "r²SCAN", "program": "dft", "energy_above_hull_meV_per_atom": 85, "magnetic_order": "none"}, "notes_on_the_results": {"notes": ["The free electrons' plasma energy is 2.17 eV (1.9 along a, 1.9 along b and 2.6 along c). The plasmon is given for light polarised along c, where the crystal conducts best. That polarisation's ε₁ first rises through zero at 0.34 eV, but with an ε₂ of 76 that is too damped to count as a plasmon. The lowest zero that is sharp, or has little loss, is the plasmon at 15.76 eV.", "For light polarised along c, the ε₂ of the transitions between bands is already over 1 at 0.3 eV, the lowest energy that is looked at, so no onset is given. A clear window, in which it stays under 1 just above the plasmon, is looked for only where the plasmon lies under 5 eV.", "At 633 nm, by axis, ε is −3.3 + 26i along a, −0.44 + 23i along b and 0.56 + 26i along c. Depending on the polarisation, it reflects 60% along a, 56% along b and 57% along c, a contrast of 4 points.", "The absorption of a small sphere of it in water has no strong, clear peak between 0.5 and 5 eV, but rises to 70 μm² per μm³ by 5 eV. The sphere's plasmon needs ε₁ near −3.5 and a small ε₂.", "From 1.46 eV to 2.14 eV, ε₁ is negative for one polarisation and positive for another. But to count as hyperbolic it has to be larger in size than ε₂ in both, and no such range is 0.05 eV wide. Within that stretch it comes nearest at 1.73 eV, where ε is −1.5 + 30i along a, −2.0 + 30i along b and 1.9 + 28i along c."]}, "run_times": {"this_property": ["r²SCAN single point with independent-particle optics (12 atoms, 224 k-points, 112-point k-mesh for the optics, 230 bands, k·p interpolation between the k-points): 5.9 min on 4 vCPUs (Intel Xeon)."]}}